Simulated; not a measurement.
{"guest": "Pd", "face": "RhAl(110)", "about": "Pd in place of Al, from the face inwards. That bears on whether it gathers at the face of a growing film of RhAl, or is buried in it. The face was cut from the crystal with a = 2.99 Å, with Al and Rh outermost.", "method": "Plane-wave PAW DFT in VASP 6.6.1, with its usual datasets at 450 eV. rev-vdW-DF2 made the structures, from the proposals of the learned potential PET-MAD. RPBE, BEEF-vdW and r²SCAN+rVV10 are single points on those, with all lengths scaled to each one's own lattice. The face is an ideal one, in a small cell with no other defect, and energies are electronic unless they say otherwise. The slab is Al36Rh36, 10.7 Å thick with its lowest 24 atoms held, in a cell of 0.76 nm² by 24.1 Å. Its k-mesh is 3×3 for structures and 4×4 shifted for energies, which are extrapolated from a Gaussian smearing of 0.2 eV, and have a dipole correction. The slab's runs have no spin, and each state was tested for a magnet from one start in rev-vdW-DF2. Against rev-vdW-DF2's, lengths are +1.1% in RPBE, +0.7% in BEEF-vdW, -0.5% in r²SCAN+rVV10. The guest is counted from solid Pd, and the atom that it replaces from solid Al, which needn't be in equilibrium with this compound.", "search": "One Al atom was replaced in each of 3 of its planes. At each site, PET-MAD relaxed 32 starts up to 1.5 Å off the site, and DFT the lowest one or two that stayed within 2.4 Å of it and left the other atoms on theirs. Any structure in which whole planes of the film had slid was set aside, even if lower, since these values are for the unfaulted film. The guest may be lower between the atoms, on top of the face, or where a neighbour has filled the site, none of which is sought here, and nor is any barrier.", "known_errors": ["Our check against measurements, mostly quoted ones, had only lone atoms in pure metals, with no halogen and only two on a lattice site. It added the interstitials' zero-point energies. For the deepest H's energy against the enthalpy of solution in the bulk, in 14 cases (H), rev-vdW-DF2 was off by a mean 0.11 eV (24% of their mean size), and by 21% in the changes between them, which met our mark. The first figure is 42% in RPBE, 52% in BEEF-vdW and 23% in r²SCAN+rVV10. For the face's state against the deepest, beside the enthalpy of segregation, in 15 cases (C, S, Si and H), rev-vdW-DF2 was off by a mean 0.29 eV (23% of their mean size), and by 56% in the changes between them, which missed our mark. The first figure is 25% in RPBE, 25% in BEEF-vdW and 30% in r²SCAN+rVV10. Those on a lattice site were off by 0.70 eV (50%) and 0.75 eV (79%), against measurements that we had marked beforehand as weak.", "In random samples, the differences between a case's states and tops moved by a mean 0.01 eV (1% of their mean size) and at most 0.10 eV, in 174 cases, with two more k-points each way in rev-vdW-DF2. Lone atoms' formation energies then moved by a mean 0.01 eV (1% of their mean size) and at most 0.14 eV, in 171 cases. The Bader charges' grid wasn't tested.", "Our DFT code, a second code with its own datasets, differed on the energies between states and tops by a mean 0.02 eV (1% of their mean size) and at most 0.14 eV, in 122 cases, and in r²SCAN+rVV10 by a mean 0.02 eV (1% of their mean size) and at most 0.15 eV, in 122 cases. It didn't repeat the formation energies.", "On lattice sites, a larger slab moved those differences in rev-vdW-DF2 by a mean 0.11 eV (13% of their mean size) and at most 0.53 eV, in 18 cases, and the formation energies by a mean 0.09 eV (5% of their mean size) and at most 0.59 eV, in 20 cases.", "Between the atoms, a larger slab moved those differences in rev-vdW-DF2 by a mean 0.08 eV (4% of their mean size) and at most 0.37 eV, in 9 cases, and the formation energies by a mean 0.05 eV (4% of their mean size) and at most 0.20 eV, in 9 cases.", "With three times the starts, on the same potential, 1 of 119 states and 1 of 15 tops were new or over 0.05 eV lower."], "sites": [{"site_under_the_outermost_atoms_Å": 0.0, "the_guest_lies": "in the site", "formation_energy_eV": {"rev-vdW-DF2": 1.95, "RPBE": 1.69, "BEEF-vdW": 1.7, "r²SCAN+rVV10": 2.1, "range": "0.41 eV, 22% of their mean size", "signs": "agree"}, "energy_over_that_at_4.3_Å_eV": {"rev-vdW-DF2": -0.55, "RPBE": -0.72, "BEEF-vdW": -0.73, "r²SCAN+rVV10": -0.68, "range": "0.18 eV, 27% of their mean size", "signs": "agree"}, "in_rev-vdW-DF2": {"move_off_the_site_Å": 0.12, "height_over_the_clean_face's_outermost_atoms_Å": 0.12, "nearest_neighbours_Å": {"Rh": [2.69, 2.69, 2.7, 2.7, 2.8, 2.8], "Al": [2.85, 2.85, 3.12, 3.12]}, "bader_charge_e": -0.34, "largest_move_of_a_film_atom_Å": 0.14, "it_and_its_neighbours_Å": "Pd 0.00 0.00 0.12; Rh 2.59 -0.67 -0.20; Rh -2.59 0.67 -0.20; Rh -1.60 -2.15 -0.20; Rh 1.60 2.16 -0.20; Rh 0.49 -1.40 -2.25; Rh -0.49 1.40 -2.25; Al 0.95 -2.69 -0.02; Al -0.95 2.69 -0.02; Al 1.98 0.70 -2.18; Al -1.98 -0.70 -2.18"}}, {"site_under_the_outermost_atoms_Å": 2.2, "the_guest_lies": "in the site", "formation_energy_eV": {"rev-vdW-DF2": 2.62, "RPBE": 2.52, "BEEF-vdW": 2.55, "r²SCAN+rVV10": 2.92, "range": "0.40 eV, 15% of their mean size", "signs": "agree"}, "energy_over_that_at_4.3_Å_eV": {"rev-vdW-DF2": 0.12, "RPBE": 0.11, "BEEF-vdW": 0.12, "r²SCAN+rVV10": 0.13, "range": "0.02 eV, 17% of their mean size", "signs": "agree"}, "in_rev-vdW-DF2": {"move_off_the_site_Å": 0.0, "height_over_the_clean_face's_outermost_atoms_Å": -2.18, "nearest_neighbours_Å": {"Rh": [2.6, 2.6, 2.65, 2.65, 2.65, 2.65, 2.68, 2.68], "Al": [2.94, 2.94, 2.95, 2.95, 2.96, 2.96]}, "bader_charge_e": -0.31, "largest_move_of_a_film_atom_Å": 0.12, "it_and_its_neighbours_Å": "Pd 0.00 0.00 -2.18; Rh -0.52 1.49 -0.11; Rh 0.52 -1.49 -0.11; Rh 2.54 -0.74 -2.24; Rh -2.54 0.74 -2.24; Rh 1.52 2.17 -2.24; Rh -1.52 -2.17 -2.24; Rh 0.51 -1.45 -4.38; Rh -0.51 1.45 -4.38; Al 1.96 0.69 -4.27; Al -1.96 -0.69 -4.27; Al -1.95 -0.69 -0.08; Al 1.95 0.69 -0.08; Al 0.99 -2.79 -2.18; Al -0.99 2.79 -2.18"}}, {"site_under_the_outermost_atoms_Å": 4.3, "the_guest_lies": "in the site", "formation_energy_eV": {"rev-vdW-DF2": 2.5, "RPBE": 2.41, "BEEF-vdW": 2.42, "r²SCAN+rVV10": 2.79, "range": "0.38 eV, 15% of their mean size", "signs": "agree"}, "in_rev-vdW-DF2": {"move_off_the_site_Å": 0.01, "height_over_the_clean_face's_outermost_atoms_Å": -4.3, "nearest_neighbours_Å": {"Rh": [2.64, 2.64, 2.66, 2.66, 2.66, 2.66, 2.66, 2.66], "Al": [2.93, 2.93, 2.95, 2.95, 2.95, 2.95]}, "bader_charge_e": -0.36, "largest_move_of_a_film_atom_Å": 0.11, "it_and_its_neighbours_Å": "Pd 0.00 0.00 -4.30; Rh 0.51 -1.46 -2.16; Rh -0.51 1.46 -2.16; Rh 2.56 -0.72 -4.32; Rh -2.56 0.72 -4.32; Rh -1.54 -2.17 -4.32; Rh 1.54 2.17 -4.32; Rh 0.51 -1.44 -6.48; Rh -0.51 1.44 -6.48; Al 0.98 -2.77 -4.30; Al -0.98 2.77 -4.30; Al -1.96 -0.69 -6.39; Al 1.96 0.69 -6.39; Al 1.96 0.69 -2.20; Al -1.96 -0.69 -2.20"}}], "run_times": ["rev-vdW-DF2 single points on a crystal at several volumes in VASP, 3 runs (1 to 2 atoms): 364 to 419 s each on 16 vCPUs (AMD EPYC).", "RPBE single points on a crystal at several volumes in VASP, 3 runs (1 to 2 atoms): 19 to 27 s each on 16 vCPUs (AMD EPYC).", "BEEF-vdW single points on a crystal at several volumes in VASP, 3 runs (1 to 2 atoms): 225 to 402 s each on 16 vCPUs (AMD EPYC, Intel Xeon).", "r²SCAN+rVV10 single points on a crystal at several volumes in VASP, 3 runs (1 to 2 atoms): 84 to 111 s each on 16 vCPUs (AMD EPYC).", "a search with the learned potential PET-MAD, 4 runs (72 atoms): 47 to 76 s each on 16 vCPUs (AMD EPYC).", "rev-vdW-DF2 relaxation of a slab in VASP, with the learned potential PET-MAD choosing the steps, 5 runs (72 atoms): 665 to 1,335 s each on 16 vCPUs (AMD EPYC, Intel Xeon).", "rev-vdW-DF2 single point on a slab in VASP, with Bader's charges by critic2, 4 runs (72 atoms): 408 to 801 s each on 16 vCPUs (AMD EPYC).", "RPBE, BEEF-vdW and r²SCAN+rVV10 single points on a slab in VASP, 4 runs (72 atoms): 1,971 to 4,126 s each on 16 vCPUs (AMD EPYC, Intel Xeon).", "rev-vdW-DF2 test for spin in VASP, 4 runs (72 atoms): 1,444 to 10,329 s each on 16 vCPUs (AMD EPYC)."]}